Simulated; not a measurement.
{"material": "amorphous SiO₂/largely crystalline HfO₂ with an oxide layer of 75% Al and 25% Ge", "family": "dipole layers between amorphous silica and largely crystalline hafnia", "design": {"dopant": "Ge", "codopant": "Al", "share": 75}, "added_cations_1e14_per_cm2": {"Al": 5.44, "Ge": 1.81}, "method": "Learned potentials made this structure. NEP89 quenched the two films, and PET-MAD relaxed them, and then, with every mass set to 25 u, melted the middle of the stack at 5000 K, held it at 3200 K for 4.5 ps, cooled it to 1400 K in 9 ps and then to 100 K, and relaxed it. r²SCAN at 500 eV (PAW, Γ point, dipole correction) then relaxed it for up to 12 steps, towards 0.12 eV/Å. Atoms tagged 0 stayed where the potentials put them, and those tagged 2 moved as one body. The undoped stacks' and crystalline oxides' values were calculated beforehand in the DFT code, with the same PAW files. A threshold shift is the vacuum step of a blank, which is the same stack with a layer of HfO₂, less this stack's.", "check_against_measurements": "This method missed its check: for six elements, differences between mean shifts were 0.32 V off, where 0.25 was allowed and predicting no change gives 0.44. That supports a large change's direction, and not its size. The other quantities are unchecked. Measured with Al alone, in other stacks: +40 mV for each 10¹⁴/cm² (Suarez-Segovia et al., IEEE Electron Device Letters), and +0.12 V for 0.56 nm of its oxide (Zheng et al., IEEE Transactions on Electron Devices, 2022). No measured shift was compared for Ge.", "limits": "There is no silicon channel, gate metal or fixed charge, and the layer was put at the interface by hand. The potentials have no explicit long-range electrostatics. PET-MAD's energies favour large dipoles more than r²SCAN's do, so it probably exaggerates differences between layers. The slab's free faces can set its gap. The melt's height is fixed by an assumed volume for each oxide, which the added thickness mostly repeats.", "note": "This is one small glass. Its step scatters from glass to glass by 0.6 to 1.2 V, depending on the layer, so only the mean of many is a prediction. A state's shares are as the DFT code divides it among the atoms, and another division would give other shares.", "zero_of_the_shifts": "The blank only adds HfO₂ to HfO₂, which should shift nothing, yet its vacuum step lies 0.26 ± 0.05 V from that of the stack with no layer, for an unknown cause. So the zero of these shifts is unsure by about that much, and those from the blank were mostly more negative than the measured ones.", "threshold_shift_of_all_cells_V": {"mean": 0.224, "standard_error": 0.083, "cells": 125, "mean_from_the_stack_with_no_layer": 0.476}, "r2SCAN": {"vacuum_step_hafnia_less_silica_eV": -1.077, "slab_gap_eV": 4.266, "highest_filled_state_shares": {"O": 0.95, "Si": 0.0, "Hf": 0.01, "Al": 0.03, "Ge": 0.01}, "lowest_empty_state_shares": {"O": 0.39, "Si": 0.0, "Hf": 0.61, "Al": 0.0, "Ge": 0.0}, "threshold_shift_V": 0.109, "largest_force_left_eV_per_angstrom": 0.042, "dopants": {"Al": {"effective_coordination_number": 4.28, "oxygen_bond_angstrom": 1.82, "share_of_its_oxygens_on_Si": 0.23, "share_of_its_oxygens_on_Hf": 0.68}, "Ge": {"effective_coordination_number": 3.95, "oxygen_bond_angstrom": 1.754, "share_of_its_oxygens_on_Si": 0.12, "share_of_its_oxygens_on_Hf": 0.62}}, "Si_O_Si_bridges": 42, "oxygens_on_one_Si": 12, "O_O_bonds": 0}, "structure_from_the_learned_potentials": {"cell_angstrom": [10.5, 10.5, 29.0], "elements": "O O O Si O O Si O O Si Si Si O O Si Si O Si O Si O Si Si Si O O Si O Si O O O Si Si O O Si O O Si O O Si O O O O O O O O O O Si O Si Si O O Si O O O O O O O O Si O O O O Hf Hf O O O O O O O O Hf Hf O O Hf O O O Hf O O O O Hf Hf O O O O Hf O Hf O O O Hf O Hf Hf O O O O O Hf Hf Hf O O O Hf Hf O O Hf O Hf O O O Hf O Hf O O O O Hf O Hf O O Al O Al Al O O Al O O O O O Al O Al O O Ge Ge O", "tags": "011011110011110001000010000011011101011110111101000011001110011110001010212112212221211212111111112222111222212212111221122122111222221121122211111111111111111111111", "positions_angstrom": [[9.99, 1.163, 5.522], [6.755, 1.322, 10.88], [1.444, 9.182, 14.3], [6.334, 0.602, 7.312], [10.114, 8.197, 9.472], [8.116, 5.208, 12.641], [8.081, 2.238, 10.907], [0.348, 9.435, 11.452], [8.33, 4.993, 8.015], [7.31, 4.896, 9.279], [0.185, 1.88, 9.486], [4.331, 8.66, 10.004], [8.147, 9.543, 10.785], [0.654, 2.968, 10.596], [10.016, 8.405, 7.903], [2.273, 7.023, 7.132], [2.165, 5.665, 6.234], [7.766, 6.485, 11.754], [5.89, 4.426, 8.599], [10.462, 2.546, 6.312], [2.137, 4.033, 8.304], [7.879, 7.685, 6.089], [4.11, 4.345, 11.946], [8.198, 4.75, 6.398], [9.816, 9.944, 7.402], [5.176, 10.099, 6.76], [4.969, 8.501, 6.982], [7.59, 0.715, 6.294], [4.898, 3.549, 16.101], [7.334, 6.207, 10.198], [8.616, 7.689, 7.527], [5.54, 3.777, 12.398], [1.206, 4.058, 11.667], [9.529, 8.695, 10.888], [2.608, 6.528, 8.658], [7.814, 3.688, 10.263], [9.007, 10.452, 6.077], [2.695, 3.619, 12.3], [3.926, 4.755, 10.361], [6.836, 10.336, 10.264], [2.476, 0.065, 12.156], [3.49, 7.952, 6.538], [4.828, 7.188, 12.529], [9.07, 7.438, 11.802], [9.212, 1.48, 10.046], [5.011, 1.986, 16.603], [8.546, 9.016, 5.326], [0.272, 4.46, 12.86], [6.987, 0.029, 8.677], [0.841, 7.789, 7.182], [8.214, 6.169, 5.555], [1.482, 3.083, 5.951], [4.202, 7.455, 11.083], [1.843, 0.16, 13.685], [6.249, 7.796, 6.244], [5.566, 3.624, 7.2], [2.57, 5.139, 9.482], [6.422, 7.049, 12.441], [1.218, 0.656, 9.68], [2.477, 4.132, 6.719], [10.492, 2.224, 7.894], [3.001, 0.728, 14.68], [5.44, 9.645, 10.66], [2.829, 9.265, 9.926], [3.975, 5.767, 12.987], [5.664, 2.043, 7.512], [4.088, 3.887, 6.572], [4.992, 8.235, 8.571], [1.722, 10.098, 10.811], [6.736, 4.058, 6.151], [1.464, 5.316, 10.646], [9.41, 3.754, 5.968], [3.494, 0.428, 21.661], [9.012, 7.495, 19.633], [2.082, 5.685, 22.146], [2.359, 3.959, 18.154], [10.029, 9.146, 19.628], [8.703, 2.186, 23.625], [8.705, 9.182, 23.626], [2.255, 5.633, 20.049], [0.967, 0.435, 21.86], [6.218, 3.936, 21.861], [0.645, 9.186, 23.672], [7.298, 3.766, 13.612], [9.998, 0.434, 23.253], [7.518, 3.963, 18.131], [9.996, 8.378, 16.164], [2.083, 9.185, 22.146], [3.494, 6.904, 15.576], [8.704, 5.686, 23.628], [4.821, 10.456, 18.406], [6.358, 2.267, 18.36], [2.662, 9.167, 19.946], [7.642, 2.208, 20.008], [6.352, 6.849, 15.912], [5.12, 7.648, 18.365], [3.299, 7.331, 19.33], [6.412, 9.224, 17.969], [8.746, 7.429, 21.668], [3.453, 9.183, 23.619], [8.746, 0.43, 21.669], [0.644, 2.186, 23.673], [9.04, 0.391, 19.393], [1.852, 6.836, 17.884], [9.036, 3.895, 19.492], [6.219, 0.437, 21.86], [3.493, 3.932, 21.662], [0.965, 3.935, 21.858], [4.746, 7.435, 23.247], [0.03, 3.903, 18.08], [7.334, 9.186, 22.153], [2.081, 2.186, 22.145], [7.414, 9.102, 19.833], [5.892, 2.185, 23.674], [5.074, 4.241, 17.624], [4.819, 2.265, 19.622], [7.696, 9.11, 16.319], [4.746, 0.434, 23.246], [9.998, 3.934, 23.252], [1.483, 7.912, 15.874], [2.263, 2.291, 20.09], [0.968, 7.434, 21.859], [6.219, 7.436, 21.862], [3.71, 3.981, 19.572], [4.746, 3.935, 23.246], [5.893, 5.685, 23.674], [4.774, 5.678, 19.706], [3.604, 0.304, 16.463], [1.25, 5.842, 14.925], [7.333, 2.186, 22.152], [3.451, 2.183, 23.616], [3.453, 5.686, 23.617], [0.646, 5.684, 23.672], [9.998, 7.434, 23.252], [0.682, 1.282, 13.561], [6.317, 5.812, 18.38], [3.495, 7.431, 21.661], [3.599, 4.013, 15.312], [10.116, 5.824, 19.488], [8.743, 3.933, 21.669], [7.334, 5.686, 22.154], [5.893, 9.187, 23.674], [3.36, 0.567, 19.574], [8.982, 6.093, 15.173], [2.51, 9.216, 16.856], [9.614, 1.844, 13.929], [10.191, 2.047, 19.567], [1.189, 2.517, 18.538], [8.234, 7.338, 16.09], [6.231, 3.856, 15.246], [9.166, 3.441, 14.612], [1.129, 5.322, 18.554], [8.905, 0.515, 14.799], [4.643, 8.258, 13.7], [8.406, 2.293, 12.527], [7.899, 7.162, 17.905], [2.335, 1.203, 17.892], [10.134, 5.037, 14.416], [9.892, 0.398, 17.513], [2.957, 5.467, 14.67], [5.12, 9.386, 16.15], [7.532, 5.719, 20.022], [9.23, 10.041, 16.174], [4.996, 7.828, 15.387], [7.368, 0.582, 18.052]]}, "structure_after_r2SCAN": {"cell_angstrom": [10.5, 10.5, 29.0], "elements": "O O O Si O O Si O O Si Si Si O O Si Si O Si O Si O Si Si Si O O Si O Si O O O Si Si O O Si O O Si O O Si O O O O O O O O O O Si O Si Si O O Si O O O O O O O O Si O O O O Hf Hf O O O O O O O O Hf Hf O O Hf O O O Hf O O O O Hf Hf O O O O Hf O Hf O O O Hf O Hf Hf O O O O O Hf Hf Hf O O O Hf Hf O O Hf O Hf O O O Hf O Hf O O O O Hf O Hf O O Al O Al Al O O Al O O O O O Al O Al O O Ge Ge O", "tags": "011011110011110001000010000011011101011110111101000011001110011110001010212112212221211212111111112222111222212212111221122122111222221121122211111111111111111111111", "positions_angstrom": [[9.99, 1.163, 5.522], [6.705, 1.34, 10.861], [1.272, 9.399, 14.202], [6.334, 0.602, 7.312], [10.082, 8.194, 9.473], [7.967, 5.26, 12.614], [8.023, 2.263, 10.904], [0.32, 9.451, 11.424], [8.33, 4.993, 8.015], [7.31, 4.896, 9.279], [0.138, 1.91, 9.487], [4.289, 8.693, 9.963], [8.111, 9.565, 10.785], [0.61, 3.009, 10.574], [10.016, 8.405, 7.903], [2.273, 7.023, 7.132], [2.165, 5.665, 6.234], [7.674, 6.548, 11.725], [5.89, 4.426, 8.599], [10.462, 2.546, 6.312], [2.137, 4.033, 8.304], [7.879, 7.685, 6.089], [3.986, 4.402, 11.964], [8.198, 4.75, 6.398], [9.816, 9.944, 7.402], [5.176, 10.099, 6.76], [4.969, 8.501, 6.982], [7.59, 0.715, 6.294], [4.637, 3.762, 15.969], [7.292, 6.232, 10.168], [8.616, 7.689, 7.527], [5.403, 3.811, 12.411], [1.081, 4.138, 11.641], [9.491, 8.711, 10.881], [2.608, 6.528, 8.658], [7.792, 3.714, 10.269], [9.007, 10.452, 6.077], [2.548, 3.742, 12.336], [3.85, 4.746, 10.365], [6.798, 10.351, 10.26], [2.404, 0.181, 12.082], [3.49, 7.952, 6.538], [4.734, 7.262, 12.451], [9.005, 7.463, 11.797], [9.167, 1.512, 10.054], [4.733, 2.2, 16.463], [8.546, 9.016, 5.326], [0.088, 4.573, 12.774], [6.987, 0.029, 8.677], [0.841, 7.789, 7.182], [8.214, 6.169, 5.555], [1.482, 3.083, 5.951], [4.13, 7.458, 10.99], [1.696, 0.35, 13.563], [6.249, 7.796, 6.244], [5.566, 3.624, 7.2], [2.52, 5.146, 9.477], [6.332, 7.151, 12.384], [1.158, 0.677, 9.641], [2.477, 4.132, 6.719], [10.492, 2.224, 7.894], [2.823, 0.973, 14.549], [5.392, 9.668, 10.643], [2.794, 9.311, 9.881], [3.872, 5.87, 12.941], [5.664, 2.043, 7.512], [4.088, 3.887, 6.572], [4.992, 8.235, 8.571], [1.674, 10.132, 10.762], [6.736, 4.058, 6.151], [1.378, 5.367, 10.596], [9.41, 3.754, 5.968], [3.132, 0.702, 21.49], [8.684, 7.75, 19.48], [1.719, 5.958, 21.975], [2.02, 4.216, 17.984], [9.693, 9.401, 19.482], [8.34, 2.46, 23.454], [8.342, 9.456, 23.456], [1.911, 5.91, 19.873], [0.604, 0.709, 21.69], [5.855, 4.21, 21.69], [0.282, 9.46, 23.502], [7.141, 3.844, 13.601], [9.636, 0.708, 23.082], [7.184, 4.211, 17.984], [9.748, 8.573, 16.04], [1.72, 9.458, 21.975], [3.244, 7.128, 15.435], [8.341, 5.96, 23.457], [4.517, 10.711, 18.269], [6.03, 2.509, 18.231], [2.325, 9.434, 19.781], [7.3, 2.465, 19.855], [6.084, 7.055, 15.782], [4.8, 7.918, 18.192], [2.965, 7.612, 19.143], [6.114, 9.482, 17.799], [8.384, 7.703, 21.497], [3.09, 9.456, 23.448], [8.384, 0.704, 21.499], [0.282, 2.46, 23.503], [8.709, 0.646, 19.244], [1.516, 7.064, 17.701], [8.697, 4.163, 19.327], [5.856, 0.711, 21.689], [3.131, 4.206, 21.492], [0.603, 4.208, 21.687], [4.384, 7.708, 23.076], [-0.314, 4.162, 17.913], [6.972, 9.46, 21.982], [1.718, 2.46, 21.974], [7.089, 9.359, 19.667], [5.53, 2.459, 23.503], [4.749, 4.472, 17.48], [4.471, 2.531, 19.469], [7.438, 9.325, 16.168], [4.383, 0.708, 23.075], [9.636, 4.208, 23.081], [1.234, 8.112, 15.762], [1.91, 2.553, 19.915], [0.605, 7.708, 21.689], [5.857, 7.71, 21.691], [3.366, 4.25, 19.406], [4.384, 4.208, 23.076], [5.53, 5.958, 23.504], [4.422, 5.952, 19.521], [3.329, 0.521, 16.346], [1.012, 6.058, 14.779], [6.97, 2.46, 21.981], [3.089, 2.457, 23.445], [3.091, 5.96, 23.446], [0.284, 5.958, 23.501], [9.636, 7.708, 23.081], [0.537, 1.462, 13.388], [5.981, 6.07, 18.21], [3.133, 7.704, 21.49], [3.348, 4.215, 15.169], [9.783, 6.074, 19.345], [8.381, 4.207, 21.499], [6.971, 5.959, 21.983], [5.53, 9.461, 23.503], [3.028, 0.833, 19.41], [8.734, 6.293, 15.035], [2.286, 9.402, 16.76], [9.501, 2.026, 13.86], [9.846, 2.313, 19.402], [0.853, 2.774, 18.368], [7.969, 7.535, 15.954], [6.015, 4.062, 15.184], [9.03, 3.598, 14.589], [0.787, 5.57, 18.396], [8.752, 0.693, 14.671], [4.49, 8.405, 13.538], [8.29, 2.389, 12.512], [7.598, 7.389, 17.754], [2.017, 1.452, 17.715], [9.906, 5.227, 14.299], [9.601, 0.622, 17.39], [2.717, 5.676, 14.553], [4.862, 9.624, 15.976], [7.18, 5.992, 19.858], [8.988, 10.225, 16.057], [4.747, 8.048, 15.25], [7.055, 0.838, 17.888]]}, "run_times": ["melt and quench of 2 cells with the learned potential PET-MAD, 64 runs (165 atoms): 2,256 to 6,742 s each on 4 vCPUs (AMD EPYC, Intel Xeon).", "r²SCAN relaxation, 128 runs (165 atoms): 96 to 715 s each on 16 vCPUs (AMD EPYC, Intel Xeon).", "HSE06 single point, 4 runs (165 atoms): 383 to 537 s each on 16 vCPUs (AMD EPYC)."]}